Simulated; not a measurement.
{"formula": "Al2AsP", "space_group": "P-4m2", "property": "point defect", "of": {"defect": "As on P's site"}, "method": {"name": "r²SCAN supercell at one k-point, searched from several starting structures in PBEsol, corrected for its size, and set against HSE06's band edges", "program": "VASP 6.6.1, with our DFT code for the band edges and the permittivity, and pydefect 0.10.1 for the correction"}, "notes": ["Charges from +2 to −2 were calculated, in a supercell of 48 atoms whose images lie 10.4 Å apart. There, at one mean-value k-point, away from Γ, VASP relaxed 16 defect structures with PBEsol, and then, with r²SCAN, the best at each charge that the defect held. A relaxation stops, often at its first step in the second functional, once it is predicted to gain under 4 meV more in the first or 8 meV in the second, and that gain is counted. One that runs out of steps may have up to 50 meV left. The size correction (after Kumagai and Oba) uses a static permittivity of 9.8 to 9.9 by axis.", "An electron that might trap itself beside it wasn't sought. Only the nearest neighbours are listed, so longer bonds may be left out.", "The remaining notes are on the crystal's structure and ground state.", "The gap in r²SCAN is typically 20 to 30% too narrow, by our tests."], "caution": "Some of these results are doubtful; see the notes after them.", "values": {"host_band_gap_eV": 1.92, "stable_charges": [0], "transition_levels": [], "formation_energy_with_fermi_level_at_valence_band_top_eV": {"0": 0.01}, "formation_energy_with_fermi_level_in_mid_gap_eV": 0.01, "growth_for_these_energies": {"favours_the_defect": "most", "chemical_potentials_from_elements_at_0_K_eV": {"As": 0.0, "P": -0.24}, "in_equilibrium_with": ["the phases into which the crystal would decompose, in its place", "solid AlAs from the Materials Project", "solid AlP from the Materials Project"]}}, "structure": {"cell": {"a": 3.943, "c": 5.578}, "sites": [["Al", "2g", 0, 0.5, 0.2581], ["As", "1a", 0, 0, 0], ["P", "1c", 0.5, 0.5, 0.5]], "relaxed_in": "r²SCAN", "starting_structure": "a calculated one, made by putting other elements into a structure from the Materials Project or the Crystallography Open Database and relaxing it with the learned potential PET-OMat"}, "ground_state": {"method": "r²SCAN", "program": "our DFT code", "energy_above_hull_meV_per_atom": 7, "magnetic_order": "none"}, "notes_on_the_results": {"notes": ["Aligned by the mean electrostatic potential, HSE06's valence-band top lies 0.28 eV below r²SCAN's, and its conduction-band bottom 0.05 eV above r²SCAN's, whose gap is 1.59 eV with the supercell's settings. Unless it is said below, a deep level stays put while those edges move, so its depth changes by that edge's shift.", "The defect is neutral at every Fermi level, with no level in the gap.", "At a charge of 0, it has 4 Al at 2.45 Å, where P had 4 Al at 2.39 Å.", "These energies put the crystal 7 meV per atom above its competing phases of other formulas, which is within the functional's error, so it is taken as level with them, which narrows the chemical potentials' range or fixes them.", "With the Fermi level at the valence-band top, the formation energy is 1.63 eV at a charge of +2. By these runs that charge is never stable, and in a larger cell the defect may not keep it.", "Another form of this crystal is 3 meV per atom lower, so this one may be unstable to a distortion that this supercell can't hold."], "on_the_method": {"known_error": "This sort of defect wasn't checked systematically, but donors' levels deeper than 0.1 eV were 0.4 eV from measured ones on average, and anion vacancies' 0.6 eV; formation energies were 0.5 eV off for Schottky and Frenkel pairs, nearly all in halides, and a like calculation of neutral oxygen vacancies was 0.8 eV off."}}, "run_times": {"this_property": ["Our DFT code, r²SCAN single point (4 atoms, 96 k-points): 5 s on 4 vCPUs (AMD EPYC).", "Our DFT code, HSE06 single point (4 atoms, 108 k-points): 10 s on 16 vCPUs (AMD EPYC).", "Our DFT code, r²SCAN single point with band energies (4 atoms, 216 k-points, bands at 4 k-points): 6 s on 4 vCPUs (AMD EPYC).", "Our DFT code, r²SCAN DFPT Γ-point phonons, permittivity and Born charges with their ground state (4 atoms, 245 k-points, 700-point k-mesh for the density and further k-points of its own for the field's response): 57 s on 4 vCPUs (AMD EPYC).", "pydefect, finite-size charge corrections, 14 runs: 2 s each on 4 vCPUs (AMD EPYC), summing to 28 s.", "Its runs, timed or not, include those on the perfect crystal, and any on an element, but not those behind its hull of competing phases."]}}